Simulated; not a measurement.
{"formula": "CeCu6O8Br", "space_group": "Fm-3m", "property": "electric field gradients and quadrupole couplings", "method": {"name": "r²SCAN", "program": "dft", "known_error": "In our tests on 74 crystals, none a known magnet or with a U, 83 quadrupole couplings lay typically 10% from the measured ones, but small ones can be far off, and in four salts with nearly degenerate d orbitals Fe's Mössbauer splittings were mostly 1.6 to 3 times too large."}, "notes": ["The gradients are for atoms at rest. Vzz is the tensor's principal value of largest size. A coupling is the size of eQVzz/h, for the isotope's tabulated quadrupole moment Q (Stone, IAEA, INDC(NDS)-0833, 2021).", "Spin–orbit coupling is left out, which can move the gradients at and beside Ce. In our tests it moved some heavy elements' by next to nothing, and Bi's in Bi₂Se₃ by over half.", "The remaining notes are on the crystal's structure and ground state.", "r²SCAN leaves the 4f electron of trivalent Ce at the Fermi level, which can make an insulator a metal. A partly filled 4f shell has several states in r²SCAN, and a calculation can end in one that is up to 0.1 eV per atom above the lowest.", "Without a U, r²SCAN can turn an insulating oxide or halide with moments into a metal.", "r²SCAN can give a metal moments that are too large, or that the real one lacks, and can choose the wrong order."], "caution": "Some of these results are doubtful; see the notes after them.", "values": {"sites": {"Ce": {"Vzz_1e21_V_per_m2": null}, "Cu": {"Vzz_1e21_V_per_m2": -6.29, "asymmetry": 0.03, "isotope": "63Cu", "quadrupole_coupling_size_MHz": 33.4, "highest_NQR_line_MHz": 16.7}, "O": {"Vzz_1e21_V_per_m2": -9.59, "asymmetry": 0.14, "isotope": "17O", "quadrupole_coupling_size_MHz": 5.93, "highest_NQR_line_MHz": 1.77}, "Br": {"Vzz_1e21_V_per_m2": -0.66, "asymmetry": 0.0, "isotope": "79Br", "quadrupole_coupling_size_MHz": 4.95, "highest_NQR_line_MHz": 2.47}}}, "structure": {"cell": {"a": 9.283}, "sites": [["Ce", "4a", 0, 0, 0], ["Cu", "24d", 0, 0.25, 0.25], ["O", "32f", 0.1448, 0.1448, 0.1448], ["Br", "4b", 0.5, 0.5, 0.5]], "relaxed_in": "r²SCAN", "starting_structure": "a guess, made by putting other elements into another crystal's structure, and relaxing or resizing it with learned potentials"}, "ground_state": {"method": "r²SCAN", "program": "dft", "energy_above_hull_meV_per_atom": 0, "magnetic_order": "ferrimagnetic"}, "notes_on_the_results": {"notes": ["In 10²¹ V/m², Vzz comes out as −2.52 (asymmetry 0.00) at Ce. That isn't given as a value, since the f shell may be partly filled, and this calculation can't be relied on for which of its orbitals are filled.", "Among the atoms of Cu, Vzz lies along 6 different directions.", "By Löwdin's projections, Cu's d orbitals hold 9.28 electrons, and dxy + dx²−y² − (dxz + dyz)/2 − dz² is −0.55, with z along the axis of Vzz. These counts move charge from anions to cations, so they compare only between sites with like neighbours, and to about 0.03 electron. A positive imbalance makes Vzz more positive, but uneven p orbitals, which aren't counted, often outweigh it.", "At O and Br, a coarser mesh of k-points may change the gradient by up to a quarter, or by 0.04 × 10²¹ V/m² where it is small.", "The gradients are those of the magnetic state, whose order, uneven filling of the orbitals or slight distortion can give a site a gradient or an asymmetry that the structure's symmetry forbids. Where it makes a site's atoms differ, the largest is given. Vzz runs from −6.29 to −4.48 at Cu. An NQR line leaves out the hyperfine field of that order, which would split it."]}, "run_times": {"this_property": ["r²SCAN single point with electric field gradients, 2 runs (16 atoms, spin-polarised): 43 s (432 k-points) and 83 s (10×10×10 k-mesh) on 16 vCPUs (Intel Xeon).", "r²SCAN single point (16 atoms, 432 k-points, spin-polarised): 63 s on 16 vCPUs (Intel Xeon).", "Together these used 50 vCPU-minutes."]}}